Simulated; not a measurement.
{"formula": "Ba5PdSe4", "space_group": "I4/mmm", "property": "spin–orbit splittings at the band edges", "method": {"name": "r²SCAN with spin–orbit coupling", "program": "dft", "known_error": "In our tests on 11 semiconductors with no atom heavier than tellurium, r²SCAN's split-off energies were typically 5% under the measured ones (in Carrier and Wei, arXiv:cond-mat/0403409), while its gaps are usually too narrow, and its spin splittings have had only one test against measurement (Sakano et al., arXiv:1205.3005)."}, "notes": ["The bands, and so the gap, were made self-consistent with spin–orbit coupling, with no atom moved.", "The crystal has an inversion, which with time reversal keeps every level twofold, so no band's spins are split.", "Coordinates of k are in the reciprocal axes of the conventional cell."], "caution": "The crystal's structure or ground state is in some doubt; see the notes after the results.", "structure": {"cell": {"a": 4.653, "c": 32.87}, "sites": [["Ba", "2a", 0, 0, 0], ["Ba", "4e", 0, 0, 0.1998], ["Ba", "4e", 0, 0, 0.4013], ["Pd", "2b", 0, 0, 0.5], ["Se", "4e", 0, 0, 0.0997], ["Se", "4e", 0, 0, 0.3006]], "relaxed_in": "r²SCAN+rVV10", "starting_structure": "a calculated one from the Alexandria database"}, "values": {"r²SCAN_gap_without_the_coupling_eV": 0.67, "r²SCAN_gap_with_the_coupling_eV": 0.67, "valence_top_at": "near k = (0.5, 0, 0.21)", "conduction_bottom_at": "near k = (0.5, 0, 0.21)", "valence_spin_splitting_meV": 0, "valence_spin_splitting_coefficient_α_eV_Å": 0, "conduction_spin_splitting_meV": 0, "conduction_spin_splitting_coefficient_α_eV_Å": 0}, "ground_state": {"method": "r²SCAN+rVV10", "program": "dft", "energy_above_hull_meV_per_atom": 43, "magnetic_order": "none"}, "notes_on_the_results": {"notes": ["Without the coupling, neither edge is a threefold level that lies clear of the other bands, so no split-off energy is given.", "The remaining notes are on the crystal's structure and ground state.", "At its size, the gap in r²SCAN+rVV10 is typically 20 to 40% too narrow, by our tests, and can be under half the real one."]}, "run_times": {"this_property": ["r²SCAN single point, 2 runs (10 atoms): 6 s (25 k-points) and 13 s (128 k-points) on 4 vCPUs (AMD EPYC).", "r²SCAN single point with band energies, 2 runs (10 atoms, 81 k-points): 13 s (bands at 17 k-points) and 18 s (bands at 54 k-points) on 4 vCPUs (AMD EPYC).", "r²SCAN+SOC single point with band energies (10 atoms, 49 k-points, with a search for the band edges over many further k-points): 36 s on 16 vCPUs (AMD EPYC).", "Together these used 13 vCPU-minutes."]}}